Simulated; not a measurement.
{"formula": "La2Zn2In", "space_group": "Cmmm", "property": "a calculation that gave no result", "of": {"calculation": "the spins' linear response", "settings": {"transition": "Curie", "functional": "r2SCAN"}}, "method": {"name": "the spins' linear response, for the crystal as relaxed in r²SCAN", "program": "dft"}, "caution": "The crystal's structure or ground state is in some doubt; see the notes after the results.", "structure": {"cell": {"a": 4.593, "b": 14.288, "c": 3.946}, "sites": [["La", "4i", 0, 0.1225, 0], ["Zn", "4j", 0, 0.2966, 0.5], ["In", "2c", 0.5, 0, 0.5]], "relaxed_in": "r²SCAN", "starting_structure": "a calculated one from the Alexandria database"}, "ground_state": {"method": "r²SCAN", "program": "dft", "energy_above_hull_meV_per_atom": 22, "magnetic_order": "ferromagnetic", "kind_of_order_is_decided_in_this_method": false}, "notes_on_the_results": {"notes": ["The calculation in r²SCAN gave no ordering temperature. In this calculation the moments die, so there is nothing to couple.", "The remaining notes are on the crystal's structure and ground state.", "The magnetic order is undecided, since the lowest states are too close to rank with confidence. DFT often gives a metal weak moments that the real one lacks, so this one's may not be real."]}, "run_times": {"this_calculation": ["r²SCAN single point (5 atoms, 120 k-points, spin-polarised, light settings): 13 s on 4 vCPUs (AMD EPYC)."]}}